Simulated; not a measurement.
{"formula": "YSi2", "space_group": "P6/mmm", "property": "pair of antisites", "of": {"defect": "Si and Y on each other's sites", "charge": 0}, "method": {"name": "r²SCAN supercell, relaxed in a fixed cell", "program": "dft", "known_error": "It wasn't checked against measurement; in seven tests a larger cell changed it by up to 0.34 eV, and may change it by more where the two atoms aren't neighbours or leave their sites."}, "notes": ["Two nearby atoms of unlike elements, from among Si and Y, were exchanged in a supercell of 48 atoms that repeats every 10.7 Å, and all atoms were relaxed in the fixed cell.", "The remaining notes are on the crystal's structure and ground state.", "A real form can lie above another if it is made at high pressure or temperature. DFT can also misrank two forms, as r²SCAN puts rutile above anatase, and hcp Co above bcc."], "values": {"energy_to_exchange_two_nearby_atoms_eV": 3.81}, "structure": {"cell": {"a": 4.066, "c": 4.002}, "sites": [["Y", "1a", 0, 0, 0], ["Si", "2d", "1/3", "2/3", 0.5]], "relaxed_in": "r²SCAN", "starting_structure": "a calculated one from the Materials Project"}, "ground_state": {"method": "r²SCAN", "program": "dft", "energy_above_hull_meV_per_atom": 96, "magnetic_order": "none"}, "notes_on_the_results": {"notes": ["The cheapest pair that stays exchanged is Si–Y (5.10 Å), whose exchange takes 3.81 eV.", "The mean distance to the atoms that were nearest to each site goes from 2.35 to 2.88 Å with Y on Si's site (3 Si) and from 3.08 to 3.09 Å with Si on Y's site (12 Si, which end at 2.37 to 4.15 Å). The distances that shorten by 0.4 Å or more, to under 3.6 Å, are 2 Si–Y from 4.07 to 2.92 Å, 2 Si–Y from 4.03 to 3.09 Å, 4 Si–Si from 3.08 to 2.42 Å, 1 Si–Si from 3.08 to 2.49 Å, 1 Si–Y from 4.07 to 3.43 Å, 1 Si–Si from 4.00 to 2.54 Å and 3 more, which may include new bonds. Besides, 3 Si and 1 Y move by 0.6 to 1.7 Å.", "A learned potential (PET-OMat) gave DFT its first guess. It also pushed the atoms around this pair to look for other minima, and the lowest that it reached in that way led DFT to the form that counts. Also relaxed: Si–Y (5.10 Å) from its first guess, 0.13 eV higher. Si–Y (3.08 Å) doesn't count, since on relaxing one of the two atoms goes back to its own site.", "The remaining notes are on the crystal's structure and ground state.", "Another structure of this formula, one from the Materials Project in space group I4_1/amd, lies 17 meV per atom below the crystal."]}, "run_times": {"this_property": ["The learned potential PET-OMat, relaxations of a supercell with an antisite pair, 2 runs (48 atoms, 1 defect position): 44 to 48 s each on 16 vCPUs (AMD EPYC).", "r²SCAN relaxation in a fixed cell, 4 runs (48 atoms, 16 k-points): from 34 s (5 steps) to 1.7 min (18 steps) on 16 vCPUs (AMD EPYC), summing to 3.8 min.", "r²SCAN single point, 2 runs (3 atoms): 4 s (256 k-points) and 8 s (3,072 k-points) on 4 vCPUs (AMD EPYC).", "r²SCAN single point, 2 runs (48 atoms, 192 k-points): 2.4 to 2.9 min each on 16 vCPUs (AMD EPYC).", "Together these used 2.8 vCPU-hours.", "Its runs, timed or not, include those on the perfect crystal."]}}